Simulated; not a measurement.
{"formula": "MnPt4Al3", "space_group": "R-3m", "property": "magnetic moments under pressure", "method": {"name": "r²SCAN, from cells of slightly less and more volume with the shape and atoms relaxed, at 0 K", "program": "dft", "known_error": "In our tests of r²SCAN on three strongly magnetic metals, the net moment's fall with pressure was within 12% of the measured one in two of them, but three times too small in YFe₂, and in 29 crystals whose d ln m/d ln V was 1 or more, another meta-GGA found no magnetic order in half, and typically differed by a factor of two in the rest."}, "notes": ["The values leave out spin–orbit coupling.", "The remaining notes are on the crystal's structure and ground state.", "r²SCAN can give a metal moments that are too large, or that the real one lacks, and can choose the wrong order."], "caution": "The crystal's structure or ground state is in some doubt; see the notes after the results.", "values": {"log_moment_slope_with_log_volume": 0.39, "hydrostatic_bulk_modulus_GPa": 179}, "structure": {"cell": {"a": 4.327, "c": 21.642}, "sites": [["Mn", "3a", 0, 0, 0], ["Pt", "6c", 0, 0, 0.1292], ["Pt", "6c", 0, 0, 0.3849], ["Al", "3b", 0, 0, 0.5], ["Al", "6c", 0, 0, 0.2548]], "relaxed_in": "r²SCAN", "starting_structure": "a calculated one from the Alexandria database"}, "ground_state": {"method": "r²SCAN", "program": "dft", "energy_above_hull_meV_per_atom": 81, "magnetic_order": "ferromagnetic", "kind_of_order_is_decided_in_this_method": false}, "notes_on_the_results": {"notes": ["With 2% less and more volume (steps of 0.02 in ln V), and the shape and atoms relaxed, in the same magnetic order, the pressure changes by +3.78 and −3.39 GPa, which is a bulk modulus of 179 GPa. Each 1% of volume changes a by 0.25% and c by 0.49%.", "The integral of the spin density's size, which is 0.60 μB per atom, changes by −0.79% when squeezed and by +0.77% when stretched, so d ln m/d ln V is 0.39. The net moment changes by −0.025 and +0.024 μB per formula unit.", "The remaining notes are on the crystal's structure and ground state.", "The magnetic order is undecided, since the lowest states are too close to rank with confidence.", "A non-collinear magnetic order, of which none was calculated, is likely to be lower."]}, "run_times": {"this_property": ["r²SCAN relaxation in a fixed cell, 5 runs (8 atoms, 864 k-points, spin-polarised): from 8 s to 39 s (both of those: 3 steps) on 16 vCPUs, summing to 1.7 min."]}}